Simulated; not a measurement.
{"formula": "Ba3CeCrS6", "space_group": "R-3c", "property": "effective masses", "method": {"name": "r²SCAN+rVV10 without spin–orbit coupling or phonons, as the bare bands' conductivity masses, averaged over each edge's carriers at 300 K", "program": "The DFT code and BoltzTraP2 26.3.1", "known_error": "We have no test on magnets or on bands as narrow as its holes', whose masses depend strongly on the functional, and whose real carriers often hop as small polarons."}, "notes": ["A carrier's mass is the harmonic mean over directions.", "The distance to the next band is the least at one k-point, among the states within 0.1 eV of the edge.", "A density-of-states mass is that of one band with both spins which would hold as many carriers.", "The moments are held in their order, which a real crystal may have lost at 300 K. Another order, even of nearly the same energy, can halve or double a heavy mass.", "Values are capped at 50 mₑ. A heavier mass is only rough, and the interpolation's noise can make it far too light.", "Coordinates of k are in the reciprocal axes of the conventional cell.", "The remaining notes are on the crystal's structure and ground state.", "r²SCAN leaves the 4f electron of trivalent Ce at the Fermi level, which can make an insulator a metal. A partly filled 4f shell has several states in r²SCAN, and a calculation can end in one that is up to 0.1 eV per atom above the lowest.", "Beside the open 4f shell of trivalent Ce, Eu or Yb, the gap in r²SCAN+rVV10 usually opens at the 4f levels, and was 4 to 8 times too narrow in our tests on five oxides.", "r²SCAN+rVV10 can choose the wrong magnetic order, or give one to a crystal that really has none."], "caution": "Some of these results are doubtful; see the notes after them.", "values": {"electron_mass_mₑ": 2.3, "electron_masses_by_direction_mₑ": {"in the ab plane": 2.2, "along c": 2.3}, "electron_density_of_states_mass_mₑ": 3.4, "effective_density_of_conduction_states_at_300_K_per_cm3": 1.6e+20, "conduction_bottom_at": "Γ", "distance_to_the_next_conduction_band_of_its_spin_eV": 0.0, "distance_to_the_conduction_bottom_of_the_other_spin_eV": 0.06, "hole_mass_mₑ": "over 50", "hole_masses_by_direction_mₑ": {"in the ab plane": "over 50", "along c": "over 50"}, "hole_density_of_states_mass_mₑ": 15, "effective_density_of_valence_states_at_300_K_per_cm3": 1.5e+21, "valence_top_at": "zone-boundary point k = (0, 1, 0.5)", "distance_to_the_next_valence_band_of_its_spin_eV": 0.04, "distance_to_the_valence_top_of_the_other_spin_eV": 1.82}, "structure": {"cell": {"a": 11.965, "c": 13.836}, "sites": [["Ba", "18e", 0.3737, 0, 0.25], ["Ce", "6a", 0, 0, 0.25], ["Cr", "6b", 0, 0, 0], ["S", "36f", 0.0233, 0.1773, 0.3933]], "relaxed_in": "r²SCAN+rVV10", "starting_structure": "a guess, made by putting other elements into another crystal's structure, and relaxing or resizing it with learned potentials"}, "ground_state": {"method": "r²SCAN+rVV10", "program": "dft", "energy_above_hull_meV_per_atom": 0, "magnetic_order": "ferrimagnetic", "kind_of_order_is_decided_in_this_method": false}, "notes_on_the_results": {"notes": ["Two bands of one spin meet at the conduction bottom, to within 5 meV.", "Holes, whose edge lies at the zone-boundary point k = (0, 1, 0.5): 3000 mₑ in the ab plane and 90 along c, with a harmonic mean of 250. Their density-of-states mass, that of one band with both spins which would hold as many carriers as all their valleys do, is 15.3 mₑ. At the edge's own wavevector, the next band of its spin lies 0.06 eV lower. Among the states within 0.1 eV of the edge, that vertical distance falls to about 0.04 eV. The other spin's edge lies about 1.82 eV lower.", "HSE06 puts the valence top at Γ, so the holes' masses may differ from these.", "The gap of these bands, 0.27 eV, is well under HSE06's, 2.37, but HSE06 can overstate the gaps of such compounds, so either may be the nearer.", "The real crystal may be a metal, without these band edges.", "The conduction band may be cerium's 4f, which r²SCAN misplaces.", "The remaining notes are on the crystal's structure and ground state.", "The magnetic order is undecided, since the lowest states are too close to rank with confidence.", "The gap depends on the order: in r²SCAN+rVV10 and on the same k-points, another state, with opposed spins and no net moment, has a gap that is 0.08 eV wider."]}, "run_times": {"this_property": ["r²SCAN+rVV10 single point with band energies, 6 runs (22 atoms, 108 k-points, spin-polarised): from 83 s (bands at 20 k-points) to 5.5 min (bands at 164 k-points) on 16 vCPUs, summing to 17 min.", "BoltzTraP2, band interpolation and Boltzmann transport (22 atoms, 8 bands, 420 irreducible k-points): 14 s on 4 vCPUs (AMD EPYC).", "Together these used 4.7 vCPU-hours."]}}